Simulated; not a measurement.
{"formula": "Y2Zr3Ni4", "space_group": "P2_1/c", "property": "relaxed structure and formation energy", "method": {"name": "r²SCAN", "program": "dft", "known_error": "On alloys and other crystals with few anions or none in our tests, it missed measured formation enthalpies by 0.05 eV per atom and volumes by 1.5% on average. Its competing phases and elements may have used any of our builds. Put on one zero, their energies agreed within 0.13 meV per atom in nine of ten, but about one magnetic run in fifty ended in another state."}, "notes": ["A learned potential took the relaxation's first steps, and DFT finished it. No distortion of lower symmetry was looked for, except any that an order of spins or orbitals brings, so the crystal may be unstable against one.", "The hull is built from a list of measured and predicted phases of these elements, in the same method. Most of those were relaxed by a learned potential and then loosely by DFT, which in a few left the potential's cell as it was.", "In our tests the cohesive energies of 22 transition metals missed by 0.4 eV per atom on average, and a compound carries its elements' errors in proportion.", "The states at the Fermi level are averaged over about 0.1 eV.", "A label such as Zr1 counts that element's sites, in the structure's order.", "The formation energy is relative to hcp Y (ferromagnetic in r²SCAN, unlike the real metal; the moments lower that metal by about 40 meV per Y atom), ω-Zr (lower in r²SCAN than its usual form) and ferromagnetic fcc Ni.", "Our list of phases has no other structure of this formula, so none was compared."], "values": {"formation_energy_eV_per_atom": -0.342, "energy_above_hull_meV_per_atom": 49, "cohesive_energy_eV_per_atom": 5.22, "band_gap_eV": 0.0, "states_at_fermi_level_per_eV_per_atom": 0.86, "unenhanced_sommerfeld_coefficient_mJ_per_K2_per_mol_of_atoms": 2.04, "density_g_per_cm3": 6.67, "volume_Å3_per_atom": 19.0, "magnetic_order": "none", "dimensions_of_bonding": 3, "is_polar": false, "nearest_neighbours_Å": {"Zr–Ni": 2.56, "Ni–Ni": 2.57, "Y–Ni": 2.81}, "neighbours": {"Y": "6 Ni at 2.81 to 3.12 Å, 7 Zr at 3.32 to 3.58 Å and 1 Y at 3.46 Å", "Zr1": "6 Ni (2 at 2.56, 2 at 2.64 and 2 at 3.17 Å), 4 Zr (2 at 3.21 and 2 at 3.22 Å) and 4 Y (2 at 3.32 and 2 at 3.33 Å)", "Zr2": "6 Ni at 2.61 to 2.70 Å, 2 Zr at 3.21 and 3.22 Å and 5 Y at 3.49 to 3.58 Å", "Ni1": "1 Ni at 2.60 Å, 5 Zr (4 at 2.64 to 2.70 and 1 at 3.17 Å) and 3 Y (1 at 2.81, 1 at 2.92 and 1 at 3.12 Å)", "Ni2": "4 Zr at 2.56 to 2.69 Å, 1 Ni at 2.57 Å and 3 Y (1 at 2.83, 1 at 3.02 and 1 at 3.04 Å)"}, "lowest_mixture_of_other_formulas": [{"formula": "ZrNi", "space_group": "Cmcm", "share_of_atoms": 0.667, "formation_energy_eV_per_atom": -0.456, "structure_is_from": "the Materials Project"}, {"formula": "Y3Ni", "space_group": "Pnma", "share_of_atoms": 0.222, "formation_energy_eV_per_atom": -0.206, "structure_is_from": "the Materials Project"}, {"formula": "YNi", "space_group": "Pnma", "share_of_atoms": 0.111, "formation_energy_eV_per_atom": -0.374, "structure_is_from": "the Materials Project"}], "energy_above_that_mixture_meV_per_atom": 49}, "structure": {"cell": {"a": 6.784, "b": 6.865, "c": 7.818, "beta": 110.1}, "sites": [["Y", "4e", 0.3019, 0.167, 0.4047], ["Zr", "2a", 0, 0, 0], ["Zr", "4e", 0.2577, 0.6472, 0.2478], ["Ni", "4e", 0.0213, 0.6377, 0.8931], ["Ni", "4e", 0.397, 0.5514, 0.603]], "relaxed_in": "r²SCAN", "before_relaxation": {"source": "a calculated one from the Alexandria database", "space_group": "P2_1/c", "cell": {"a": 6.854, "b": 6.942, "c": 7.759, "beta": 109.65}, "sites": [["Y", "4e", 0.3032, 0.1681, 0.4071], ["Zr", "2a", 0, 0, 0], ["Zr", "4e", 0.2559, 0.6511, 0.2475], ["Ni", "4e", 0.0162, 0.6346, 0.89], ["Ni", "4e", 0.4006, 0.5483, 0.6075]]}}, "notes_on_the_results": {"notes": ["No lower state came from starting with parallel or opposed spins."]}, "run_times": {"relaxation_and_ground_state": ["The learned potential PET-OMat, first guess at the structure, which DFT may not use (18 atoms): 9 s on 4 vCPUs (AMD EPYC).", "r²SCAN single point (18 atoms, 30 k-points, spin-polarised): 40 s on 4 vCPUs (Intel Xeon).", "r²SCAN single point, 21 runs: from 13 s (18 atoms, 120 k-points, light settings) to 69 s (18 atoms, 120 k-points, spin-polarised, light settings) on 16 vCPUs (Intel Xeon), summing to 13 min.", "r²SCAN relaxation (18 atoms, 120 k-points, 6 steps): 37 s on 16 vCPUs (Intel Xeon).", "r²SCAN single point with band energies (18 atoms, 150 k-points, bands at 213 k-points): 47 s on 16 vCPUs (Intel Xeon).", "Together these used 4.0 vCPU-hours."]}}